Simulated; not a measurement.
{"formula": "Mg2Pd9Sn", "space_group": "P4/mmm", "property": "relaxed structure and formation energy", "method": {"name": "r²SCAN", "program": "dft", "known_error": "On alloys and other crystals with few anions or none in our tests, it missed measured formation enthalpies by 0.05 eV per atom and volumes by 1.5% on average. Its competing phases and elements may have used any of our builds. Put on one zero, their energies agreed within 0.13 meV per atom in nine of ten, but about one magnetic run in fifty ended in another state."}, "notes": ["A learned potential took the relaxation's first steps, and DFT finished it. No distortion of lower symmetry was looked for, except any that an order of spins or orbitals brings, so the crystal may be unstable against one.", "The values with spin–orbit coupling rest on a further run, with no atom moved. All the others leave it out.", "The hull is built from a list of measured and predicted phases of these elements, in the same method. Most of those were relaxed by a learned potential and then loosely by DFT, which in a few left the potential's cell as it was.", "In our tests the cohesive energies of 22 transition metals missed by 0.4 eV per atom on average, and a compound carries its elements' errors in proportion.", "The states at the Fermi level are averaged over about 0.1 eV.", "A label such as Pd1 counts that element's sites, in the structure's order.", "The formation energy is relative to hcp Mg, fcc Pd (ferromagnetic in r²SCAN, unlike the real metal; the moments lower that metal by about 10 meV per Pd atom) and grey Sn.", "Our list of phases has no other structure of this formula, so none was compared.", "r²SCAN puts grey tin, the reference for Sn, about 0.1 eV per atom too far below white tin, the metal (against the real difference in Mehl et al., arXiv:2010.07168). So a metal's formation energy can be about 0.1 eV too high for each Sn atom, as our fit to measured intermetallics also finds, with a wide scatter. That changes its energy above the hull only where elemental Sn is a competing phase."], "structure": {"cell": {"a": 3.975, "c": 11.756}, "sites": [["Mg", "2g", 0, 0, 0.3357], ["Pd", "1c", 0.5, 0.5, 0], ["Pd", "2e", 0, 0.5, 0.5], ["Pd", "2h", 0.5, 0.5, 0.3353], ["Pd", "4i", 0, 0.5, 0.1692], ["Sn", "1a", 0, 0, 0]], "relaxed_in": "r²SCAN", "before_relaxation": {"source": "a calculated one from the Alexandria database", "space_group": "P4/mmm", "cell": {"a": 4, "c": 11.929}, "sites": [["Mg", "2g", 0, 0, 0.3353], ["Pd", "1c", 0.5, 0.5, 0], ["Pd", "2e", 0, 0.5, 0.5], ["Pd", "2h", 0.5, 0.5, 0.3351], ["Pd", "4i", 0, 0.5, 0.1697], ["Sn", "1a", 0, 0, 0]]}}, "values": {"formation_energy_eV_per_atom": -0.466, "energy_above_hull_meV_per_atom": 15, "cohesive_energy_eV_per_atom": 4.1, "band_gap_eV": 0.0, "states_at_fermi_level_per_eV_per_atom": 0.88, "unenhanced_sommerfeld_coefficient_mJ_per_K2_per_mol_of_atoms": 2.07, "density_g_per_cm3": 10.06, "volume_Å3_per_atom": 15.48, "magnetic_order": "none", "formation_energy_with_spin_orbit_eV_per_atom": -0.462, "band_gap_with_spin_orbit_eV": 0.0, "states_at_fermi_level_with_spin_orbit_per_eV_per_atom": 0.87, "dimensions_of_bonding": 3, "is_polar": false, "nearest_neighbours_Å": {"Mg–Pd": 2.77, "Pd–Pd": 2.77, "Pd–Sn": 2.81}, "neighbours": {"Mg": "12 Pd (4 at 2.77, 4 at 2.79 and 4 at 2.81 Å) [cuboctahedron]", "Pd1": "4 Sn at 2.81 Å and 8 Pd at 2.81 Å [cuboctahedron]", "Pd2": "4 Mg at 2.77 Å and 8 Pd (4 at 2.77 and 4 at 2.81 Å) [cuboctahedron]", "Pd3": "8 Pd (4 at 2.77 and 4 at 2.79 Å) and 4 Mg at 2.81 Å [cuboctahedron]", "Pd4": "8 Pd (2 at 2.79 and 6 at 2.81 Å), 2 Mg at 2.79 Å and 2 Sn at 2.81 Å [cuboctahedron]", "Sn": "12 Pd at 2.81 Å [cuboctahedron]"}, "shortest_distances_of_other_pairs_Å": {"Mg–Mg": 3.86, "Mg–Sn": 3.95, "Sn–Sn": 3.98}, "lowest_mixture_of_other_formulas": [{"formula": "MgPd3", "space_group": "I4/mmm", "share_of_atoms": 0.667, "formation_energy_eV_per_atom": -0.471, "structure_is_from": "the Materials Project"}, {"formula": "Pd3Sn", "space_group": "Pm-3m", "share_of_atoms": 0.333, "formation_energy_eV_per_atom": -0.5, "structure_is_from": "the Materials Project"}], "energy_above_that_mixture_meV_per_atom": 15}, "notes_on_the_results": {"notes": ["The relaxed crystal is itself among the listed phases, one from Alexandria.", "No lower state came from starting with parallel or opposed spins."]}, "run_times": {"relaxation_and_ground_state": ["The learned potential PET-MAD, first guess at the structure, which DFT may not use (12 atoms): 9 s on 4 vCPUs (Intel Xeon).", "r²SCAN single point, 16 runs (12 atoms): from 8 s (50 k-points, spin-polarised) to 60 s (243 k-points, spin-polarised, light settings) on 4 vCPUs, summing to 9.2 min.", "r²SCAN single point, 4 runs (12 atoms, 243 k-points, spin-polarised, light settings): 10 to 22 s each on 16 vCPUs, summing to 73 s.", "r²SCAN relaxation (12 atoms, 196 k-points, 4 steps): 6 s on 16 vCPUs (AMD EPYC).", "r²SCAN single point with band energies (12 atoms, 256 k-points, bands at 126 k-points): 14 s on 16 vCPUs (Intel Xeon).", "r²SCAN single point with density of states (12 atoms, 150 k-points, 1,200-point k-mesh for the density of states): 10 s on 16 vCPUs (AMD EPYC).", "r²SCAN+SOC single point with density of states (12 atoms, 150 k-points, 1,200-point k-mesh for the density of states): 26 s on 16 vCPUs (AMD EPYC).", "Together these used 72 vCPU-minutes."]}}